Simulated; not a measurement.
{"formula": "Cu2NiSnSe4", "space_group": "P1", "property": "orbital make-up of the electronic states", "method": {"name": "r²SCAN, with Löwdin's projections of the states", "program": "our DFT code", "known_error": "In our tests on 61 crystals, our DFT code and VASP agreed within 0.05 eV on a centre and 1 point on a share nine times in ten, but another choice of orbitals often changes a share by 10 to 60% of itself, and typically moves a centre by 0.1 eV, or by 0.3 for an early metal's d and 0.7 for a metal's p."}, "notes": ["Our DFT code projects the states on free atoms' orbitals, made orthogonal by Löwdin's method, and our own script averages over energy, so counts and shares are approximate.", "A shell's centre is the mean energy of the middle 80% of its filled states, over all its element's atoms, and its marks are the means around their 10% and 90% points. Its count includes its share of the bonds, so a formally empty shell has one too.", "Energies are from the valence-band top, and states are counted down to −12 eV, or −17 for Sn 5s, Sn 5p and Se 4p. A shell may have gaps between its marks, so its centre is a mean and needn't be a level. Weight in a distant band can pull a mark far out, and the centre too.", "The shares of the highest filled and the lowest empty state are means over any states that are degenerate with them. Those within 0.3 eV can differ, since a flatter band nearby can outweigh that state.", "The rest of the states lies in shells that aren't named, such as most elements' outer s, or in no orbital, as between the atoms. Most metals' empty p shells aren't projected on, so their neighbours' counts and shares take in part of that weight.", "These states are calculated without spin–orbit coupling, which would split Se 4p and Sn 5p.", "The remaining notes are on the crystal's structure and ground state.", "r²SCAN can choose the wrong magnetic order, or give one to a crystal that really has none."], "caution": "The crystal's structure or ground state is in some doubt; see the notes after the results.", "structure": {"cell": {"a": 5.675, "b": 6.835, "c": 10.575, "alpha": 77.96, "beta": 74.47, "gamma": 65.5}, "sites": [["Cu", "1a", 0, 0, 0], ["Cu", "1a", 0.006, 0.5003, 0.4993], ["Cu", "1a", 0.2303, 0.3767, 0.1244], ["Cu", "1a", 0.2791, 0.87, 0.6264], ["Ni", "1a", 0.7418, 0.1421, 0.384], ["Ni", "1a", 0.7688, 0.6067, 0.8678], ["Sn", "1a", 0.4959, 0.7532, 0.2496], ["Sn", "1a", 0.5097, 0.2438, 0.7523], ["Se", "1a", 0.0851, 0.0805, 0.1906], ["Se", "1a", 0.1204, 0.5809, 0.681], ["Se", "1a", 0.3667, 0.4174, 0.3112], ["Se", "1a", 0.3816, 0.909, 0.8228], ["Se", "1a", 0.6218, 0.3188, 0.9543], ["Se", "1a", 0.6446, 0.8227, 0.4428], ["Se", "1a", 0.8836, 0.6875, 0.0463], ["Se", "1a", 0.9127, 0.1759, 0.557]], "relaxed_in": "r²SCAN", "starting_structure": "a calculated one from the Materials Project"}, "values": {"filled_shells": {"Cu 3d": {"electrons_per_atom": 9.7, "centre_eV": -2.11, "lower_mark_eV": -3.8, "upper_mark_eV": -1.0}, "Ni 3d": {"electrons_per_atom": 8.6, "centre_eV": -2.58, "lower_mark_eV": -4.4, "upper_mark_eV": -1.0}, "Sn 5s": {"electrons_per_atom": 1.4, "centre_eV": -8.27, "lower_mark_eV": -14.2, "upper_mark_eV": -3.9}, "Sn 5p": {"electrons_per_atom": 2.0, "centre_eV": null, "lower_mark_eV": null, "upper_mark_eV": -1.5}, "Se 4p": {"electrons_per_atom": 4.7, "centre_eV": -3.75, "lower_mark_eV": -5.8, "upper_mark_eV": -0.9}}, "shares_within_0.3_eV_of_the_valence_band_top_percent": {"Se 4p": 46, "Cu 3d": 28, "Ni 3d": 20, "Sn 5p": 1, "the rest": 4}, "shares_within_0.3_eV_of_the_conduction_band_bottom_percent": {"Ni 3d": 56, "Se 4p": 26, "Cu 3d": 7, "Sn 5p": 2, "Sn 5s": 2, "the rest": 7}, "shares_of_the_highest_filled_state_percent": {"Se 4p": 53, "Cu 3d": 28, "Ni 3d": 13, "Sn 5p": 1, "Sn 5s": 1, "the rest": 4}, "shares_of_the_lowest_empty_state_percent": {"Ni 3d": 50, "Se 4p": 22, "Cu 3d": 6, "Sn 5s": 5, "Sn 5p": 3, "the rest": 14}}, "ground_state": {"method": "r²SCAN", "program": "our DFT code", "energy_above_hull_meV_per_atom": 23, "magnetic_order": "antiferromagnetic"}, "notes_on_the_results": {"notes": ["Part of Sn 5p lies far down, among the s bands, which pull its lower mark down to −13.8 eV, and can pull its centre too, which comes out at −5.53 eV, so neither is given as a value.", "The remaining notes are on the crystal's structure and ground state.", "The crystal's relaxation began in space group I-4 with 8 atoms in the primitive cell, and didn't keep that symmetry.", "Calculated moments can open a gap as narrow as this crystal's in one that is really a metal, as r²SCAN's do in TaSe₂, though a real gap may also be wider."]}, "run_times": {"this_property": ["Our DFT code, r²SCAN single point with density of states (32 atoms, 45 k-points, 324-point k-mesh for the density of states, spin-polarised): 15 min on 16 vCPUs (AMD EPYC)."]}}